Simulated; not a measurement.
{"material": "LaRh₂ on AlSb(110)", "family": "metallic compounds on III–V and II–VI semiconductors", "design": {"semiconductor": "AlSb", "face": "(110)", "contact": "LaRh2"}, "name": "LaRh₂ on AlSb(110)", "semiconductor": "AlSb", "semiconductor_face": "(110)", "contact": "LaRh2", "contact_structure": "relaxed from COD 1539384", "contact_space_group": "Fd-3m", "spin": "none, so any magnetic order is left out", "terminating_element": null, "segregated_element": null, "method": "Periodic cells of alternating semiconductor and contact, each with two interfaces and its own orientation of the contact, which takes the strain. The learned potential PET-MAD chose each cell's endings and arrangement. Our DFT code then relaxed all but the semiconductor's middle in r²SCAN (PAW, 480 eV). A barrier joins r²SCAN's Fermi level to the bulk's HSE06 band edges through the electrostatic potential in that middle, with spin–orbit coupling in the valence edge. It and the interface energy are means of the cell's two interfaces. The interface energy is against the bulk semiconductor and the strained contact, whose strain energy is the learned potential's, at the chemical potentials given, which are in the middle of any range that is left free, and against the pure element for any added atoms. That with no reservoir has each cell at the potentials that favour it least, of those that the two crystals allow. A relaxation has settled once its forces are under 0.12 eV/Å and the next step promises under 0.03 eV, or once they are under 0.35 eV/Å and two steps have gained under 0.03 eV.", "check_against_measurements": {"summary": "This method failed its comparison with measurements on such contacts. Against 47 published barriers of cleanly laid contacts on III–V crystals, nearly all pure metals and two on an antimony-covered face, it was 0.30 eV off (root mean square), and 0.19 eV too low on average. The difference between two contacts on one crystal was 0.22 eV off, which is worse than the 0.17 eV of predicting none, though the difference between two semiconductors under one metal did beat that. These compounds, the ordered alloys and interface energies are unchecked. So these values are this method's, and aren't known to be a real contact's.", "properties": {}}, "notes": ["every interface is clean and at 0 K; the search lets the outer 3 to 4 Å of each crystal mix, which for a reactive metal can take up most or all of the contact, as that may be only 11 Å thick", "the search is short and can miss the lowest arrangement, and the barriers have no image lowering or band bending", "the k-mesh is shifted to leave out the zone's centre, so states at a band's very edge aren't sampled; a negative barrier means that the Fermi level lies in the band, and its size is rough", "VASP supplied the band edges' small steps from the k-mesh to the true extrema, and the spin–orbit shift"], "caution": "Some of these results are doubtful; see the notes after them.", "electron_barrier_eV": 0.89, "hole_barrier_eV": 0.68, "hse06_band_gap_eV": 1.57, "interface_energy_J_per_m2": -0.02, "interface_energy_with_no_reservoir_J_per_m2": 0.66, "values_are": "means over the cells", "cells_without_a_result": 0, "barrier_standard_error_eV": 0.14, "barrier_standard_error_is": "from the 0.14 eV by which such a contact's cells usually scatter", "chemical_potentials_against_the_elements_eV": {"Al": -0.27, "Sb": -0.27, "La": -1.1, "Rh": -0.55}, "cells": [{"contact_face": "(110)", "contact_strains_percent": [-1.1, -1.1], "area_angstrom2": 81.0, "formula": "Al36La23Rh35Sb39", "electron_barrier_eV": 0.89, "hole_barrier_eV": 0.68, "interface_energy_J_per_m2": -0.02, "rough_electron_barriers_at_the_semiconductors_upper_and_lower_faces_from_the_field_in_its_middle_eV": [0.99, 0.79], "k_mesh": [4, 4, 1], "largest_force_eV_per_angstrom": 0.048, "relaxation_settled": true, "thickest_mixed_layer_angstrom": 3.5, "contact_atoms": 58, "contact_atoms_over_3.6_angstrom_from_the_semiconductors": 30, "structure_from_the_learned_potential": {"lattice_angstrom": [[4.37, 6.18, 0.0], [-8.74, 6.18, 0.0], [4.704, 0.711, 41.515]], "species": ["La", "La", "La", "Rh", "Rh", "Rh", "Rh", "La", "Rh", "Rh", "Rh", "Rh", "La", "La", "Rh", "La", "Al", "Rh", "Rh", "La", "Sb", "Sb", "Al", "Sb", "Al", "La", "Sb", "Sb", "Al", "Al", "Sb", "Al", "Al", "Sb", "Sb", "Sb", "Al", "Al", "Al", "Al", "Al", "Sb", "Sb", "Sb", "Al", "Al", "Al", "Sb", "Sb", "Sb", "Al", "Al", "Al", "Sb", "Sb", "Sb", "Al", "Al", "Al", "Sb", "Sb", "Sb", "Al", "Al", "Al", "Sb", "Sb", "Sb", "Al", "Al", "Al", "Sb", "Sb", "Sb", "Sb", "Sb", "Al", "Sb", "Al", "Al", "Al", "Al", "Al", "Sb", "Sb", "Sb", "Al", "Sb", "Sb", "La", "La", "Al", "Sb", "Al", "Rh", "Sb", "Sb", "La", "Sb", "Rh", "Rh", "Rh", "La", "La", "La", "Rh", "Rh", "Rh", "Rh", "La", "Rh", "Rh", "Rh", "La", "La", "Rh", "La", "Rh", "Rh", "Rh", "Rh", "Rh", "Rh", "Rh", "Rh", "La", "La", "La", "La", "Rh", "Rh", "Rh", "Rh"], "cartesian_positions_angstrom": [[-4.776, 7.019, -17.307], [-3.488, 3.945, -17.203], [0.638, 0.925, -17.11], [-4.243, 10.072, -17.096], [-1.98, 8.614, -17.063], [2.348, 5.492, -17.054], [0.202, 7.105, -16.967], [-0.17, 4.161, -16.648], [-6.492, 4.827, -15.791], [-1.965, 1.714, -15.668], [-1.99, 6.216, -15.694], [-6.387, 9.184, -15.636], [-3.598, 8.342, -14.519], [3.641, 5.575, -14.47], [-4.321, 5.627, -14.48], [-0.248, 8.954, -14.399], [-6.478, 6.837, -14.266], [-2.054, 4.002, -14.01], [0.192, 2.039, -13.879], [-0.011, 5.34, -13.134], [-6.335, 9.329, -12.871], [-2.05, 1.84, -12.384], [-3.23, 5.412, -12.359], [-1.866, 7.797, -11.802], [0.605, 1.138, -11.572], [-4.857, 7.594, -10.625], [-4.428, 10.985, -10.099], [-0.192, 4.949, -9.892], [-1.963, 2.954, -9.868], [1.583, 3.099, -9.858], [-4.183, 4.522, -9.816], [-2.173, 9.506, -9.775], [-4.366, 12.258, -7.713], [-2.207, 7.813, -7.67], [-6.562, 7.694, -7.65], [2.233, 7.682, -7.64], [-0.018, 6.242, -7.607], [-4.315, 6.155, -7.616], [-2.185, 9.27, -5.463], [-6.555, 9.27, -5.463], [-2.185, 3.09, -5.463], [-4.37, 4.635, -5.463], [-4.37, 10.816, -5.463], [0.0, 4.635, -5.463], [-4.37, 6.18, -3.278], [-4.37, 12.361, -3.278], [0.0, 6.18, -3.278], [-2.185, 7.725, -3.278], [-6.555, 7.725, -3.278], [2.185, 7.725, -3.278], [-2.185, 9.27, -1.092], [-6.555, 9.27, -1.092], [-2.185, 3.09, -1.092], [-4.37, 4.635, -1.092], [-4.37, 10.816, -1.092], [0.0, 4.635, -1.092], [-4.37, 6.18, 1.092], [-8.74, 6.18, 1.092], [0.0, 6.18, 1.092], [-2.185, 7.725, 1.092], [-6.555, 7.725, 1.092], [2.185, 7.725, 1.092], [-2.185, 9.27, 3.278], [-6.555, 9.27, 3.278], [-2.185, 3.09, 3.278], [-4.37, 4.635, 3.278], [-4.37, 10.816, 3.278], [0.0, 4.635, 3.278], [-4.37, 6.18, 5.463], [-8.74, 6.18, 5.463], [0.0, 6.18, 5.463], [-2.185, 7.725, 5.463], [-6.555, 7.725, 5.463], [2.185, 7.725, 5.463], [-4.357, 4.516, 7.509], [0.0, 4.562, 7.599], [-6.488, 9.286, 7.643], [-4.357, 10.892, 7.676], [-2.232, 9.239, 7.682], [-2.189, 2.992, 7.766], [-4.7, 5.987, 9.635], [0.059, 6.1, 9.742], [0.02, 0.177, 9.816], [-6.56, 7.93, 9.908], [-2.134, 7.673, 9.953], [-2.25, 1.641, 10.156], [-5.834, 4.24, 11.297], [0.229, 4.263, 11.776], [-4.049, 10.805, 11.758], [-4.364, 7.659, 12.324], [-0.202, 7.371, 12.842], [-1.87, 3.089, 12.92], [-4.194, 4.536, 13.497], [1.05, 4.687, 14.248], [-1.463, 5.098, 14.285], [2.654, 6.942, 14.519], [-6.227, 8.448, 14.767], [-3.412, 11.241, 14.767], [-1.796, 7.568, 15.822], [-3.909, 9.091, 16.011], [0.484, 6.257, 16.067], [2.638, 4.624, 16.178], [-3.351, 3.14, 16.32], [-4.734, 6.137, 16.503], [-0.062, 2.781, 16.507], [-1.734, 5.417, 17.469], [-1.672, 9.915, 17.515], [2.576, 6.924, 17.61], [-6.063, 8.525, 17.664], [-4.215, 11.097, 18.576], [-1.678, 3.129, 18.956], [-3.875, 4.654, 18.972], [-6.056, 6.189, 19.053], [1.155, 4.655, 18.984], [-0.103, 7.664, 18.976], [0.504, 1.58, 19.079], [-3.405, 7.863, 19.045], [2.65, 6.992, 20.326], [-1.662, 10.028, 20.332], [-1.671, 5.461, 20.251], [-6.027, 8.552, 20.344], [-1.708, 7.729, 21.686], [2.73, 4.685, 21.715], [0.498, 6.186, 21.689], [-3.868, 9.321, 21.718], [0.018, 3.072, 21.715], [-4.479, 6.236, 21.725], [-7.786, 6.089, 21.753], [-3.279, 3.176, 21.602], [-1.722, 5.382, 23.011], [-6.012, 8.545, 23.136], [-1.693, 10.057, 23.073], [2.712, 7.025, 23.088]]}, "structure_relaxed_in_r2scan": {"lattice_angstrom": [[4.37, 6.18, 0.0], [-8.74, 6.18, 0.0], [4.692, 0.67, 41.501]], "species": ["La", "La", "La", "Rh", "Rh", "Rh", "Rh", "La", "Rh", "Rh", "Rh", "Rh", "La", "La", "Rh", "La", "Al", "Rh", "Rh", "La", "Sb", "Sb", "Al", "Sb", "Al", "La", "Sb", "Sb", "Al", "Al", "Sb", "Al", "Al", "Sb", "Sb", "Sb", "Al", "Al", "Al", "Al", "Al", "Sb", "Sb", "Sb", "Al", "Al", "Al", "Sb", "Sb", "Sb", "Al", "Al", "Al", "Sb", "Sb", "Sb", "Al", "Al", "Al", "Sb", "Sb", "Sb", "Al", "Al", "Al", "Sb", "Sb", "Sb", "Al", "Al", "Al", "Sb", "Sb", "Sb", "Sb", "Sb", "Al", "Sb", "Al", "Al", "Al", "Al", "Al", "Sb", "Sb", "Sb", "Al", "Sb", "Sb", "La", "La", "Al", "Sb", "Al", "Rh", "Sb", "Sb", "La", "Sb", "Rh", "Rh", "Rh", "La", "La", "La", "Rh", "Rh", "Rh", "Rh", "La", "Rh", "Rh", "Rh", "La", "La", "Rh", "La", "Rh", "Rh", "Rh", "Rh", "Rh", "Rh", "Rh", "Rh", "La", "La", "La", "La", "Rh", "Rh", "Rh", "Rh"], "cartesian_positions_angstrom": [[-4.778, 7.087, -17.275], [-3.558, 3.991, -17.23], [0.646, 0.949, -17.136], [-4.234, 10.103, -17.066], [-1.973, 8.66, -17.024], [2.328, 5.512, -17.048], [0.182, 7.1, -16.982], [-0.237, 4.165, -16.692], [-6.51, 4.904, -15.762], [-1.985, 1.766, -15.688], [-2.031, 6.238, -15.723], [-6.399, 9.235, -15.675], [-3.589, 8.376, -14.515], [3.642, 5.652, -14.49], [-4.32, 5.66, -14.426], [-0.201, 8.962, -14.407], [-6.484, 6.902, -14.222], [-2.036, 4.038, -13.974], [0.169, 2.159, -13.919], [-0.007, 5.359, -13.133], [-6.322, 9.409, -12.919], [-2.023, 1.857, -12.359], [-3.216, 5.378, -12.314], [-1.872, 7.766, -11.82], [0.67, 1.174, -11.627], [-4.939, 7.523, -10.743], [-4.484, 10.897, -10.064], [-0.166, 4.93, -9.893], [-1.967, 2.976, -9.851], [1.662, 3.131, -9.867], [-4.214, 4.507, -9.788], [-2.207, 9.451, -9.78], [-4.355, 12.235, -7.724], [-2.191, 7.797, -7.652], [-6.568, 7.698, -7.664], [2.244, 7.677, -7.631], [-0.008, 6.235, -7.615], [-4.326, 6.17, -7.615], [-2.185, 9.27, -5.463], [-6.555, 9.27, -5.463], [-2.185, 3.09, -5.463], [-4.37, 4.635, -5.463], [-4.37, 10.816, -5.463], [0.0, 4.635, -5.463], [-4.37, 6.18, -3.278], [-4.37, 12.361, -3.278], [0.0, 6.18, -3.278], [-2.185, 7.725, -3.278], [-6.555, 7.725, -3.278], [2.185, 7.725, -3.278], [-2.185, 9.27, -1.092], [-6.555, 9.27, -1.092], [-2.185, 3.09, -1.092], [-4.37, 4.635, -1.092], [-4.37, 10.816, -1.092], [0.0, 4.635, -1.092], [-4.37, 6.18, 1.092], [-8.74, 6.18, 1.092], [0.0, 6.18, 1.092], [-2.185, 7.725, 1.092], [-6.555, 7.725, 1.092], [2.185, 7.725, 1.092], [-2.185, 9.27, 3.278], [-6.555, 9.27, 3.278], [-2.185, 3.09, 3.278], [-4.37, 4.635, 3.278], [-4.37, 10.816, 3.278], [0.0, 4.635, 3.278], [-4.37, 6.18, 5.463], [-8.74, 6.18, 5.463], [0.0, 6.18, 5.463], [-2.185, 7.725, 5.463], [-6.555, 7.725, 5.463], [2.185, 7.725, 5.463], [-4.355, 4.513, 7.501], [-0.006, 4.56, 7.587], [-6.494, 9.29, 7.639], [-4.356, 10.892, 7.682], [-2.223, 9.235, 7.696], [-2.187, 2.977, 7.769], [-4.586, 6.068, 9.581], [0.063, 6.081, 9.737], [0.051, 0.165, 9.854], [-6.535, 7.95, 9.906], [-2.111, 7.669, 9.96], [-2.247, 1.633, 10.156], [-5.67, 4.355, 11.295], [0.265, 4.249, 11.758], [-3.913, 10.771, 11.78], [-4.387, 7.642, 12.314], [-0.173, 7.385, 12.858], [-1.84, 3.12, 12.954], [-4.217, 4.558, 13.579], [1.011, 4.713, 14.23], [-1.55, 5.15, 14.294], [2.695, 6.942, 14.582], [-6.222, 8.473, 14.787], [-3.364, 11.261, 14.825], [-1.795, 7.629, 15.843], [-3.916, 9.113, 16.06], [0.455, 6.297, 16.014], [2.615, 4.63, 16.131], [-3.352, 3.132, 16.359], [-4.671, 6.14, 16.468], [-0.076, 2.854, 16.519], [-1.729, 5.461, 17.501], [-1.66, 9.929, 17.562], [2.584, 6.972, 17.601], [-6.141, 8.472, 17.645], [-4.282, 11.012, 18.605], [-1.682, 3.145, 18.967], [-3.874, 4.67, 18.992], [-6.091, 6.173, 19.026], [1.13, 4.671, 18.958], [-0.086, 7.684, 19.031], [0.476, 1.543, 19.078], [-3.402, 7.817, 19.054], [2.627, 6.961, 20.313], [-1.689, 10.028, 20.327], [-1.683, 5.468, 20.266], [-6.048, 8.539, 20.353], [-1.73, 7.735, 21.708], [2.689, 4.659, 21.735], [0.475, 6.191, 21.701], [-3.899, 9.314, 21.714], [-0.017, 3.075, 21.676], [-4.494, 6.189, 21.723], [-7.797, 6.1, 21.72], [-3.285, 3.157, 21.638], [-1.74, 5.378, 23.018], [-6.063, 8.514, 23.093], [-1.71, 10.068, 23.04], [2.714, 7.045, 23.044]]}}], "notes_on_the_results": {"notes": ["in its cell the two crystals have mixed, so the interface isn't abrupt: the barrier there is that of the mixed layer found, and not of the contact's own crystal and face, and the interface energy includes the heat of that reaction, as far as this thin cell and short search let it go", "the search could add or remove atoms at the chemical potentials given, as if from a reservoir, and the interface energy includes what that gained; had the two crystals been their only source, with pure elements left over, the same cells would give 0.66 J/m², or less if those elements reacted in turn"]}, "run_times": ["structure search with the learned potential PET-MAD (133 atoms): 717 s on 16 vCPUs (AMD EPYC).", "r²SCAN relaxation in our DFT code (133 atoms): 225 s on 16 vCPUs (AMD EPYC).", "r²SCAN single point in our DFT code (133 atoms): 1,223 s on 16 vCPUs (AMD EPYC)."]}